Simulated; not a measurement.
{"title": "Ligand exchange on a hydrogen-ended face, on Si₀.₅Ge₀.₅(100)-(2×1), with one H on each dimer atom: Sn(NMe₂)₄ binds at Si–H and loses NMe₂ as HNMe₂", "sort": "ligand exchange on a hydrogen-ended face", "process": "Steps of this sort occur in a precursor's half-cycle of atomic layer deposition. These molecules and this surface are one of many combinations that were calculated for comparison, and need not be a working process.", "equation": "Si–H* + Sn(NMe₂)₄ → Si–Sn(NMe₂)₃* + HNMe₂", "notation": "A star marks what is bound to the surface. NMe₂ is dimethylamido.", "surface": "Si₀.₅Ge₀.₅(100)-(2×1), with one H on each dimer atom", "molecules": ["Sn(NMe₂)₄, tetrakis(dimethylamido)tin (TDMASn)", "HNMe₂, dimethylamine"], "series": [{"series": "on several surfaces: Sn(NMe₂)₄ binds at X–H and loses NMe₂ as HNMe₂", "what_changes": "the surface", "here": "Si₀.₅Ge₀.₅(100)-(2×1), with one H on each dimer atom"}, {"series": "on Si₀.₅Ge₀.₅(100)-(2×1), with one H on each dimer atom: M(NMe₂)₄ binds at Si–H and loses NMe₂ as HNMe₂", "what_changes": "the central atom M", "here": "Sn"}], "method": {"slab": "The slab was cut from the bulk crystal, with 7 atomic layers and an H-capped back. The lowest 2 layers and their H are held. The cell has r²SCAN+rVV10's own lattice constants. The alloy is one random arrangement, with each layer half Ge and every dimer Si–Ge, whereas Ge gathers at a real face. For this record DFT relaxed all but the 32 held atoms of the slab's 80 (Ge₂₈Si₂₈H₂₄), in a periodic cell of 11.07 by 11.07 Å at 90° (1.22 nm²) that is 30 Å high.", "dft": "Plane-wave PAW DFT in our DFT code, with a cutoff of 510 eV (around which the plane waves fade out), a 2×2 mesh of k-points shifted from Γ by 0.5 and 0.5 of a step, Gaussian smearing of 0.01 eV and a dipole correction. Each gas is one molecule in a box, at the same cutoff. Structures were converged on r²SCAN+rVV10's own forces, to 0.03 eV/Å unless a doubt says otherwise, by our optimiser, in which a learned potential only chooses the next point. Each energy is then a single point with a search for lower electronic states, magnetic ones included. The values in HSE06-D3(BJ), rev-vdW-DF2, RPBE and ωB97M-V are such single points on r²SCAN+rVV10's structures, and not those methods' own minima or saddles. RPBE has no dispersion term, so can put a state that dispersion binds, as it does a large adsorbed molecule, far too high.", "search": "Paths were searched with the potential PET-MAD (PET-MAD-S 1.6, learned from r²SCAN without spin), with D3(BJ) added. From 6 choices of reacting atoms it relaxed 224 poses with the bonds half made, tried to climb from 33 of them to saddles, and drove the bonds from 20 other starts, and found 18 paths, repeats included. The choices were of these sorts: at a SiH bonded to three Ge, with that group's own hydrogen; at a SiH bonded to two Ge and one Si, with that group's own hydrogen; at a SiH bonded to one Ge and two Si, with that group's own hydrogen. A second learned potential made 178 further searches for saddles and relaxed 200 poses of the adsorbed gas. The path that is given began as the second potential's proposal. 5 of the lowest paths were then tried in DFT. The record gives one that runs downhill from the gas if there is one, and otherwise the lowest, preferring those without side reactions. Each saddle has a negative curvature in DFT, and was followed down on both sides. A lower path, or another reaction altogether, may exist. Any barrier between the gas and the path's start wasn't searched for in DFT.", "zero_point_terms": "They are harmonic, from the vibrations of 19 atoms at and around the reacting bonds, with all the others held. Each is for r²SCAN+rVV10's own states, and needn't suit a method whose value is between others. None is given for a value whose free molecule isn't wholly among those atoms.", "warnings": "The optimiser's points go through the program's interface for dynamics, which can warn of a trajectory's energy whenever the search jumps to an unrelated structure. A real change of electronic state at a given structure shows against its single point, and is then listed as a doubt."}, "known_errors": ["This sort of step hasn't been checked against measurements. Where 17 of our saddles' energies from the gas were set against experiments, mostly for small molecules on silicon and metals, r²SCAN+rVV10 was off by 0.38 eV on average (70% of their mean size), and too low in 16. On the same structures the error was 0.30 eV (55%) in rev-vdW-DF2, 0.28 eV (51%) in RPBE.", "In 97 random steps of this kind, searched with one potential, a second search with twice the tries found a path more than 0.1 eV lower, or one with no barrier, in 16, where barriers averaged 0.9 eV. Three slower ones hadn't ended, and neither search can find a mechanism that wasn't among its routes.", "On our structures, mostly of non-metals, VASP's single points repeated 133 of r²SCAN+rVV10's barriers to 0.008 eV on average (1% of their mean size), and 159 reaction energies to 0.012 eV (1%). A finer k-mesh moved such values by under 0.01 eV on average (under 1%), and by 0.17 eV at most.", "Energies are electronic ones, extrapolated to no smearing, with no zero-point, thermal or entropy terms and no spin–orbit coupling. They hold for this slab and coverage, and the slab's size wasn't varied for this case."], "doubts": ["Some of these results are doubtful; see the notes after them."], "reacting_bonds": {"site_and_mechanism": "at a SiH bonded to three Ge, with that group's own hydrogen", "bonds_to_form": ["H77–N92", "Sn81–Si53"], "bonds_to_break": ["Si53–H77"], "bonds_free_to_break_or_stay": ["Sn81–N92"]}, "outcome": "Two saddles were found on the path.", "values": [{"quantity": "barrier", "definition": "The energy of saddle 2 less that of the adsorbed complex. It's the path's largest rise from a minimum to a later saddle. The path itself starts 0.07 eV above the latter, and no barrier between those two was calculated. In HSE06-D3(BJ), another of the path's saddles or minima gives a larger value, which is the one given.", "eV": {"r²SCAN+rVV10": 0.49, "HSE06-D3(BJ)": 0.49, "rev-vdW-DF2": 0.38, "RPBE": 0.34, "ωB97M-V": 0.76}, "agreement": "The slab's 4 methods with dispersion span 0.38 eV, or 78% of r²SCAN+rVV10's value.", "zero_point_term_to_add_eV": {"r²SCAN+rVV10": 0.12}}, {"quantity": "saddle's energy from the gas", "definition": "The energy of saddle 2 less that of the reactants apart. It's negative where the saddle lies below the gas's level. In HSE06-D3(BJ), another of the path's saddles or minima gives a larger value, which is the one given.", "eV": {"r²SCAN+rVV10": -0.18, "HSE06-D3(BJ)": -0.34, "rev-vdW-DF2": -0.21, "RPBE": 1.02, "ωB97M-V": -0.06}, "agreement": "The slab's 4 methods with dispersion agree on the sign, and span 0.28 eV, or 156% of r²SCAN+rVV10's value. RPBE, without dispersion, has the opposite sign to r²SCAN+rVV10."}, {"quantity": "reverse barrier", "definition": "The energy of saddle 2 less that of the path's end. It's the largest such rise on the way back from the path's end. In HSE06-D3(BJ), another of the path's saddles or minima gives a larger value, which is the one given.", "eV": {"r²SCAN+rVV10": 0.61, "HSE06-D3(BJ)": 0.57, "rev-vdW-DF2": 0.5, "RPBE": 0.01, "ωB97M-V": 0.69}, "agreement": "The slab's 4 methods with dispersion span 0.19 eV, or 31% of r²SCAN+rVV10's value.", "zero_point_term_to_add_eV": {"r²SCAN+rVV10": -0.04}}, {"quantity": "largest rise", "definition": "Each method's own largest rise from one state to a later one, between the reactants and the products, among the states that it calculated. In r²SCAN+rVV10 it's from the adsorbed complex to saddle 2.", "eV": {"r²SCAN+rVV10": 0.49, "HSE06-D3(BJ)": 0.49, "rev-vdW-DF2": 0.38, "RPBE": 1.02, "ωB97M-V": 0.76}, "agreement": "The slab's 4 methods with dispersion span 0.38 eV, or 78% of r²SCAN+rVV10's value.", "zero_point_term_to_add_eV": {"r²SCAN+rVV10": 0.12}}, {"quantity": "adsorption energy", "definition": "The energy of the adsorbed complex less that of the reactants apart. It's negative where the gas binds, before it reacts. Only places near the reacting sites were searched.", "eV": {"r²SCAN+rVV10": -0.67, "HSE06-D3(BJ)": -0.83, "rev-vdW-DF2": -0.59, "RPBE": 0.68, "ωB97M-V": -0.82}, "agreement": "The slab's 4 methods with dispersion agree on the sign, and span 0.24 eV, or 36% of r²SCAN+rVV10's value. RPBE, without dispersion, has the opposite sign to r²SCAN+rVV10."}, {"quantity": "reaction energy", "definition": "The energy of the products apart less that of the reactants apart. It's negative where the step releases energy. The surface after was relaxed from this path's end, and may not be in its lowest form.", "eV": {"r²SCAN+rVV10": -0.84, "HSE06-D3(BJ)": -1.11, "rev-vdW-DF2": -0.82, "RPBE": -0.09, "ωB97M-V": -0.87}, "agreement": "The slab's 4 methods with dispersion agree on the sign, and span 0.29 eV, or 35% of r²SCAN+rVV10's value. RPBE, without dispersion, has the same sign as r²SCAN+rVV10."}, {"quantity": "reaction energy to the lowest product found", "definition": "The same equation's energy, to the lowest product of a separate search over sites and conformers, which a learned potential proposed and DFT relaxed. No path to that product was calculated. This case's series take this value. Its route or site, before it relaxed: at a SiH bonded to one Ge and two Si, with that group's own hydrogen. In it Si55 is bonded to Si47, Si48, Ge54 and Sn81; Sn81 is bonded to N110, N83, N101 and Si55.", "eV": {"r²SCAN+rVV10": -1.16, "HSE06-D3(BJ)": -1.45, "rev-vdW-DF2": -1.14, "RPBE": -0.25, "ωB97M-V": -1.22}, "agreement": "The slab's 4 methods with dispersion agree on the sign, and span 0.31 eV, or 27% of r²SCAN+rVV10's value. RPBE, without dispersion, has the same sign as r²SCAN+rVV10."}, {"quantity": "reaction energy before anything leaves", "definition": "The energy of the path's end less that of the reactants apart.", "eV": {"r²SCAN+rVV10": -0.79, "HSE06-D3(BJ)": -0.91, "rev-vdW-DF2": -0.71, "RPBE": 1.01, "ωB97M-V": -0.75}, "agreement": "The slab's 4 methods with dispersion agree on the sign, and span 0.20 eV, or 25% of r²SCAN+rVV10's value. RPBE, without dispersion, has the opposite sign to r²SCAN+rVV10."}, {"quantity": "desorption energy of what leaves", "definition": "The energy of the products apart less that of the path's end. It includes the surface's relaxation afterwards, and no barrier to it was searched for.", "eV": {"r²SCAN+rVV10": -0.05, "HSE06-D3(BJ)": -0.2, "rev-vdW-DF2": -0.11, "RPBE": -1.1, "ωB97M-V": -0.12}, "agreement": "The slab's 4 methods with dispersion agree on the sign, and span 0.15 eV. RPBE, without dispersion, has the same sign as r²SCAN+rVV10.", "zero_point_term_to_add_eV": {"r²SCAN+rVV10": -0.08}}], "notes": ["The first search's path had its top at -0.18 eV from the reactants apart in r²SCAN+rVV10, and a saddle at which none of the step's bonds was clearly changing. So the search was repeated from another seed. That gave a path whose saddles and end reach -0.18 eV, and whose last energy, with any further reactions, is -0.84 eV. It was less sound or not clearly better, so this record gives the first. The first's last energy is -0.84 eV.", "No rate is given, since the barrier or the vibrations that were calculated don't support one.", "HSE06-D3(BJ)'s values are less sure, since the program warned of saddle 1 (dispersion reference change)."], "states": {"about": "All of these are r²SCAN+rVV10's, unless a key names another method. An atom's number is its place in the cell, and a bonded neighbour is any atom within about 1.3 times the sum of the covalent radii, which at a saddle can be a mere contact. Energies count from the surface before the step, with any arriving gas far away. An imaginary wavenumber is from DFT's curvature along a direction that the optimiser's model gave, so its size is a lower limit. Stiff vibrations are the harmonic ones above 1300 cm⁻¹, of the atoms around the reacting bonds alone. Bader's charges are left out where their basins were doubtful, and on a slab with covalent bonds between like atoms, where their signs can mislead. Löwdin's are on another scale, and are too positive by the electrons that their orbitals miss, as their mean shows. A slab's gap and edges are those of the whole thin slab at its k-points, surface states and underside included, so they aren't the material's own. Those points omit Γ, so they can overstate even the slab's gap, and serve only to compare states. Where a molecule has no bound empty level, its LUMO is a state of its box. The dipole is the whole cell's, and is positive where its positive end is on top.", "in_order": [{"state": "the surface before the step", "is": "a minimum", "lengths_Å": {"Si53–H77": 1.49}, "stiff_vibrations_per_cm": [2062, 2160], "bonded_neighbours_Å": {"Si53": "H77 1.49, Ge46 2.38, Ge45 2.39, Ge50 2.44", "H77": "Si53 1.49"}, "loewdin_charges_e": {"Si53": 0.23, "H77": -0.05, "mean of all atoms": 0.03}, "gap_eV": {"r²SCAN+rVV10": 1.68, "HSE06-D3(BJ)": 2.07}, "band_edges_from_the_vacuum_eV": {"r²SCAN+rVV10": {"highest_filled": -5.06, "lowest_empty": -3.38}, "HSE06-D3(BJ)": {"highest_filled": -5.27, "lowest_empty": -3.2}}, "dipole_e_Å": 0.01}, {"state": "the arriving gas", "is": "a molecule of SnC₈H₂₄N₄", "lengths_Å": {"Sn81–N92": 2.03}, "bonded_neighbours_Å": {"Sn81": "N101 2.03, N83 2.03, N110 2.03, N92 2.03", "N92": "C93 1.45, C91 1.45, Sn81 2.03"}, "loewdin_charges_e": {"Sn81": 1.45, "N92": -0.48, "mean of all atoms": 0.04}, "homo_lumo_gap_eV": {"r²SCAN+rVV10": 3.89, "HSE06-D3(BJ)": 4.82}}, {"state": "the adsorbed complex", "is": "a minimum off the path, the lowest that was found with the gas whole, which may lie at another site", "energy_eV": -0.67, "lengths_Å": {"Sn81–N92": 2.02, "N92–H79": 2.52, "H108–Ge44": 3.04}, "bonded_neighbours_Å": {"Ge44": "Si51 2.39, Ge36 2.43, Ge52 2.44, Ge39 2.46", "H79": "Si55 1.49", "Sn81": "N92 2.02, N83 2.03, N101 2.03, N110 2.03", "N92": "C91 1.45, C93 1.45, Sn81 2.02", "H108": "C102 1.10"}, "loewdin_charges_e": {"Ge44": -0.02, "H79": -0.05, "Sn81": 1.45, "N92": -0.47, "H108": 0.14, "mean of all atoms": 0.03}, "gap_eV": {"r²SCAN+rVV10": 1.57, "HSE06-D3(BJ)": 2.07}, "dipole_e_Å": 0.13}, {"state": "the path's start", "is": "a minimum", "energy_eV": -0.6, "lengths_Å": {"H77–N92": 2.28, "Sn81–Si53": 4.92, "Si53–H77": 1.49, "Sn81–N92": 2.03}}, {"state": "saddle 1", "is": "a saddle", "energy_eV": -0.22, "lengths_Å": {"H77–N92": 1.3, "Sn81–Si53": 4.53, "Si53–H77": 1.83, "Sn81–N92": 2.11}, "angles_deg": {"Si53–H77–N92": 168, "Sn81–N92–H77": 112, "H77–Si53–Sn81": 19, "N92–Sn81–Si53": 37}, "imaginary_wavenumber_per_cm": 829, "bonded_neighbours_Å": {"Si53": "H77 1.83, Ge46 2.40, Ge45 2.41, Ge50 2.46", "H77": "N92 1.30, Si53 1.83", "Sn81": "N110 2.02, N101 2.03, N83 2.03, N92 2.11", "N92": "H77 1.30, C91 1.47, C93 1.47, Sn81 2.11"}, "loewdin_charges_e": {"Si53": -0.1, "H77": 0.13, "Sn81": 1.45, "N92": -0.36, "mean of all atoms": 0.03}, "gap_eV": {"r²SCAN+rVV10": 1.66, "HSE06-D3(BJ)": 2.05}, "dipole_e_Å": 0.94}, {"state": "intermediate 1", "is": "a minimum", "energy_eV": -0.25, "lengths_Å": {"H77–N92": 1.12, "Sn81–Si53": 4.54, "Si53–H77": 2.05, "Sn81–N92": 2.14}}, {"state": "saddle 2", "is": "a saddle", "energy_eV": -0.18, "lengths_Å": {"H77–N92": 1.05, "Sn81–Si53": 3.87, "Si53–H77": 2.28, "Sn81–N92": 2.21}, "angles_deg": {"Si53–H77–N92": 161, "Sn81–N92–H77": 100, "H77–Si53–Sn81": 41, "N92–Sn81–Si53": 58}, "imaginary_wavenumber_per_cm": 32, "bonded_neighbours_Å": {"Si53": "Ge46 2.43, Ge45 2.44, Ge50 2.47", "H77": "N92 1.05", "Sn81": "N110 2.02, N101 2.04, N83 2.04, N92 2.21", "N92": "H77 1.05, C91 1.48, C93 1.48, Sn81 2.21"}, "loewdin_charges_e": {"Si53": -0.23, "H77": 0.28, "Sn81": 1.36, "N92": -0.3, "mean of all atoms": 0.03}, "gap_eV": {"r²SCAN+rVV10": 1.65, "HSE06-D3(BJ)": 2.04}, "dipole_e_Å": 0.89}, {"state": "the path's end", "is": "a minimum", "energy_eV": -0.79, "lengths_Å": {"H77–N92": 1.02, "Sn81–Si53": 2.76, "Si53–H77": 3.08, "Sn81–N92": 2.5}, "bonded_neighbours_Å": {"Si53": "Ge46 2.42, Ge45 2.47, Ge50 2.47, Sn81 2.76", "H77": "N92 1.02", "Sn81": "N101 2.06, N110 2.08, N83 2.10, N92 2.50, Si53 2.76", "N92": "H77 1.02, C91 1.47, C93 1.47, Sn81 2.50"}, "loewdin_charges_e": {"Si53": -0.02, "H77": 0.3, "Sn81": 1.16, "N92": -0.33, "mean of all atoms": 0.03}, "gap_eV": {"r²SCAN+rVV10": 1.35, "HSE06-D3(BJ)": 2.06}, "dipole_e_Å": 0.19}, {"state": "the surface after the step", "is": "a minimum", "lengths_Å": {"Sn81–Si53": 2.62}, "stiff_vibrations_per_cm": [2070], "bonded_neighbours_Å": {"Si53": "Ge46 2.40, Ge45 2.42, Ge50 2.45, Sn81 2.62", "Sn81": "N101 2.03, N83 2.04, N110 2.05, Si53 2.62"}, "loewdin_charges_e": {"Si53": -0.01, "Sn81": 1.16, "mean of all atoms": 0.03}, "gap_eV": {"r²SCAN+rVV10": 1.52, "HSE06-D3(BJ)": 2.08}, "band_edges_from_the_vacuum_eV": {"r²SCAN+rVV10": {"highest_filled": -4.86, "lowest_empty": -3.34}, "HSE06-D3(BJ)": {"highest_filled": -5.27, "lowest_empty": -3.19}}, "dipole_e_Å": 0.04}, {"state": "the leaving gas", "is": "a molecule of C₂H₇N", "lengths_Å": {"H77–N92": 1.01}, "bonded_neighbours_Å": {"H77": "N92 1.01", "N92": "H77 1.01, C91 1.45, C93 1.45"}, "loewdin_charges_e": {"H77": 0.31, "N92": -0.41, "mean of all atoms": 0.04}, "homo_lumo_gap_eV": {"r²SCAN+rVV10": 5.15, "HSE06-D3(BJ)": 5.61}}]}, "structures": {"about": "Positions in Å of the reacting groups and the atoms that hold them, with the vacuum along +z. The slab is periodic in its plane, so two bonded atoms may be printed a cell apart. The minima and saddles are r²SCAN+rVV10's.", "the path's start": "Ge45 9.63 4.24 13.85; Ge46 12.35 6.99 13.92; Ge50 8.80 7.79 15.11; Si53 10.52 6.06 15.12; H77 10.84 5.68 16.53; Sn81 10.96 5.74 20.01; C82 11.21 8.57 20.93; N83 11.52 7.69 19.83; C84 11.31 8.34 18.55; H85 10.19 8.99 20.88; H86 11.90 9.42 20.94; H87 11.31 8.05 21.89; H88 11.52 7.65 17.72; H89 11.99 9.19 18.44; H90 10.28 8.72 18.41; C91 11.41 3.47 18.05; N92 11.80 4.82 18.41; C93 13.12 5.17 17.96; H94 10.42 3.24 18.44; H95 12.12 2.71 18.41; H96 11.36 3.37 16.95; H97 13.17 5.17 16.86; H98 13.40 6.17 18.31; H99 13.89 4.46 18.32; C100 8.17 5.52 21.09; N101 9.01 5.18 19.95; C102 8.29 5.35 18.70; H103 7.33 4.82 21.16; H104 8.75 5.45 22.02; H105 7.75 6.53 21.03; H106 7.44 4.66 18.65; H107 8.94 5.13 17.85; H108 7.89 6.37 18.56; C109 12.93 5.58 22.25; N110 11.57 5.21 21.88; C111 11.24 3.87 22.32; H112 13.19 6.57 21.86; H113 13.69 4.86 21.87; H114 13.03 5.61 23.34; H115 10.24 3.59 21.99; H116 11.26 3.82 23.42; H117 11.95 3.11 21.95", "saddle 1": "Ge45 9.66 4.28 13.86; Ge46 12.30 6.96 13.93; Ge50 8.84 7.75 15.12; Si53 10.56 6.00 15.29; H77 11.08 5.49 16.97; Sn81 10.86 5.81 19.81; C82 11.34 8.54 20.91; N83 11.50 7.73 19.72; C84 11.22 8.49 18.51; H85 10.35 9.01 20.99; H86 12.09 9.35 20.91; H87 11.50 7.94 21.81; H88 11.31 7.86 17.62; H89 11.95 9.30 18.41; H90 10.21 8.94 18.50; C91 11.31 3.54 17.87; N92 11.62 4.98 18.02; C93 13.05 5.25 17.81; H94 10.26 3.36 18.09; H95 11.93 2.93 18.53; H96 11.51 3.24 16.84; H97 13.32 4.99 16.78; H98 13.25 6.31 17.97; H99 13.67 4.66 18.49; C100 8.17 5.36 21.03; N101 8.94 5.18 19.81; C102 8.13 5.43 18.62; H103 7.37 4.61 21.08; H104 8.81 5.23 21.91; H105 7.70 6.35 21.10; H106 7.33 4.68 18.56; H107 8.73 5.34 17.71; H108 7.67 6.43 18.61; C109 13.05 5.40 21.83; N110 11.70 5.03 21.47; C111 11.35 3.68 21.88; H112 13.31 6.38 21.44; H113 13.80 4.68 21.45; H114 13.17 5.43 22.92; H115 10.36 3.41 21.53; H116 11.35 3.61 22.98; H117 12.06 2.93 21.50", "saddle 2": "Ge45 9.67 4.31 13.91; Ge46 12.27 6.94 13.99; Ge50 8.81 7.77 15.14; Si53 10.54 6.03 15.42; H77 11.60 4.89 17.09; Sn81 10.67 5.93 19.29; C82 10.86 8.57 20.54; N83 11.35 7.86 19.37; C84 11.27 8.70 18.18; H85 9.85 8.99 20.41; H86 11.54 9.41 20.75; H87 10.86 7.92 21.42; H88 11.52 8.13 17.29; H89 11.99 9.52 18.27; H90 10.27 9.15 18.04; C91 11.61 3.19 18.29; N92 11.93 4.61 18.04; C93 13.36 4.94 18.21; H94 10.55 3.03 18.10; H95 11.83 2.95 19.33; H96 12.20 2.55 17.64; H97 13.97 4.31 17.56; H98 13.51 5.99 17.95; H99 13.64 4.78 19.25; C100 8.08 5.70 20.66; N101 8.74 5.26 19.44; C102 7.85 5.38 18.30; H103 7.27 5.00 20.90; H104 8.77 5.71 21.51; H105 7.63 6.70 20.57; H106 7.05 4.64 18.39; H107 8.39 5.17 17.37; H108 7.39 6.37 18.21; C109 12.57 5.81 21.69; N110 11.40 5.25 21.05; C111 10.89 4.08 21.72; H112 12.95 6.67 21.13; H113 13.38 5.07 21.78; H114 12.34 6.15 22.71; H115 10.03 3.67 21.19; H116 10.56 4.32 22.75; H117 11.65 3.30 21.81", "the path's end": "Ge45 9.67 4.29 13.98; Ge46 12.30 6.99 14.00; Ge50 8.72 7.83 15.11; Si53 10.50 6.14 15.38; H77 12.14 3.86 16.66; Sn81 10.79 5.99 18.13; C82 9.41 8.07 19.81; N83 9.83 7.84 18.45; C84 10.31 9.05 17.85; H85 8.55 8.76 19.82; H86 10.19 8.50 20.45; H87 9.08 7.14 20.28; H88 10.77 8.84 16.88; H89 11.07 9.58 18.45; H90 9.50 9.77 17.67; C91 12.23 2.94 18.47; N92 12.36 4.13 17.61; C93 13.70 4.73 17.64; H94 11.22 2.56 18.39; H95 12.43 3.23 19.50; H96 12.94 2.16 18.19; H97 14.49 4.00 17.45; H98 13.76 5.52 16.89; H99 13.85 5.18 18.62; C100 9.25 4.08 20.00; N101 9.28 4.70 18.69; C102 7.97 5.20 18.34; H103 8.47 3.31 20.02; H104 10.19 3.58 20.23; H105 9.03 4.78 20.83; H106 7.25 4.37 18.30; H107 7.99 5.67 17.35; H108 7.57 5.95 19.04; C109 12.90 7.51 19.66; N110 12.05 6.35 19.75; C111 12.47 5.48 20.81; H112 12.58 8.17 18.84; H113 13.96 7.26 19.48; H114 12.86 8.10 20.59; H115 11.77 4.67 20.97; H116 12.50 6.06 21.76; H117 13.48 5.05 20.68"}, "notes_on_the_results": {"doubts": ["The products apart lie below the path's end, so the surface or the molecule has rearranged, and the desorption energy is no plain binding energy.", "At saddle 2 none of the step's own bonds is clearly forming or breaking: each is either well beyond a bond's length or little changed by the unstable mode, in which H77 moves most. So it's either a very loose saddle or that of another motion on the way, such as a group's turning. Values that rest on it are this path's, and a better path may lie lower."]}, "run_times": ["search for the step's paths with the learned potential PET-MAD and D3(BJ), 2 runs (117 atoms): 5,415 to 6,986 s each on 16 vCPUs (AMD EPYC, Intel Xeon).", "first guesses at the step's saddles with the learned potential PET-MAD and D3(BJ), 2 runs (117 atoms): 593 to 769 s each on 16 vCPUs (AMD EPYC).", "searches for saddles and their ends with a learned potential, and not DFT, 6 runs (117 atoms): 25 to 207 s each on one shared H100.", "turning groups about their bonds, with no energies, 2 runs: 3 to 4 s each on 4 vCPUs (AMD EPYC).", "relaxations with a learned potential, and not DFT, 3 runs (107 to 117 atoms): 9 to 22 s each on one shared H100.", "checks of the proposed structures with the learned potential PET-MAD and D3(BJ), 3 runs (117 atoms): 46 to 351 s each on 8 vCPUs (AMD EPYC).", "r²SCAN+rVV10 relaxation in our DFT code, with the learned potential PET-MAD choosing the steps, 15 runs (80 to 117 atoms): 56 to 388 s each on 16 vCPUs (AMD EPYC, Intel Xeon).", "r²SCAN+rVV10 single point in our DFT code, with a search for lower electronic states, 25 runs (80 to 117 atoms): 73 to 497 s each on 16 vCPUs (AMD EPYC, AMD EPYC 9755, Intel Xeon, Intel Xeon 6975P-C).", "r²SCAN+rVV10 relaxation of a molecule in our DFT code, with the learned potential PET-MAD choosing the steps (37 atoms): 61 s on 16 vCPUs (Intel Xeon).", "r²SCAN+rVV10 single point of a molecule in our DFT code, with a search for lower electronic states (37 atoms): 39 s on 16 vCPUs (AMD EPYC).", "r²SCAN+rVV10 search for saddles and their ends in our DFT code, with the learned potential PET-MAD choosing the steps, 2 runs (117 atoms): 6,911 to 10,385 s each on 16 vCPUs (AMD EPYC, Intel Xeon).", "search for the lowest product with the learned potential PET-MAD and D3(BJ) (117 atoms): 639 s on 16 vCPUs (AMD EPYC).", "r²SCAN+rVV10 relaxation of a molecule in our DFT code, with the learned potential PET-MAD choosing the steps, 4 runs (10 atoms): 21 to 66 s each on 8 vCPUs (AMD EPYC, Intel Xeon).", "r²SCAN+rVV10 single point of a molecule in our DFT code, with a search for lower electronic states, 4 runs (10 atoms): 21 to 60 s each on 8 vCPUs (AMD EPYC, Intel Xeon).", "rev-vdW-DF2 single point in our DFT code, with a search for lower electronic states, 2 runs (80 to 107 atoms): 46 to 496 s each on 16 vCPUs (AMD EPYC, Intel Xeon).", "RPBE single point in our DFT code, with a search for lower electronic states, 2 runs (80 to 107 atoms): 44 to 56 s each on 16 vCPUs (AMD EPYC).", "HSE06-D3(BJ) single point in our DFT code, with a search for lower electronic states (107 atoms): 27 s on one H100.", "ωB97M-V single point in our DFT code, with a search for lower electronic states (107 atoms): 56 s on one H100.", "rev-vdW-DF2 single point of a molecule in our DFT code, with a search for lower electronic states (37 atoms): 21 s on 16 vCPUs (AMD EPYC).", "RPBE single point of a molecule in our DFT code, with a search for lower electronic states (37 atoms): 19 s on 16 vCPUs (AMD EPYC).", "HSE06-D3(BJ) single point of a molecule in our DFT code, with a search for lower electronic states (37 atoms): 11 s on one H200.", "ωB97M-V single point of a molecule in our DFT code, with a search for lower electronic states (37 atoms): 24 s on one H100.", "rev-vdW-DF2 single point of a molecule in our DFT code, with a search for lower electronic states, 2 runs (10 atoms): 17 to 24 s each on 8 vCPUs (AMD EPYC).", "RPBE single point of a molecule in our DFT code, with a search for lower electronic states, 2 runs (10 atoms): 8 to 21 s each on 8 vCPUs (AMD EPYC).", "HSE06-D3(BJ) single point of a molecule in our DFT code, with a search for lower electronic states, 2 runs (10 atoms): 21 to 24 s each on 8 vCPUs (AMD EPYC).", "ωB97M-V single point of a molecule in our DFT code, with a search for lower electronic states, 2 runs (10 atoms): 56 to 118 s each on 8 vCPUs (AMD EPYC, Intel Xeon).", "HSE06-D3(BJ) single point in our DFT code, with a search for lower electronic states (80 atoms): 22 s on one H200.", "ωB97M-V single point in our DFT code, with a search for lower electronic states (80 atoms): 53 s on one H200.", "rev-vdW-DF2 single points on 5 structures in our DFT code, with a search for lower electronic states, 2 runs (117 atoms): 334 to 1,229 s each on 16 vCPUs (AMD EPYC, Intel Xeon).", "RPBE single points on 5 structures in our DFT code, with a search for lower electronic states, 2 runs (117 atoms): 374 to 457 s each on 16 vCPUs (AMD EPYC).", "HSE06-D3(BJ) single points on 5 structures in our DFT code, with a search for lower electronic states, 2 runs (117 atoms): 106 to 111 s each on one H100.", "ωB97M-V single points on 5 structures in our DFT code, with a search for lower electronic states, 2 runs (117 atoms): 293 to 301 s each on one H100.", "r²SCAN+rVV10 force constants by finite differences in our DFT code, 13 runs (37 to 117 atoms): 297 to 5,864 s each on 16 vCPUs (AMD EPYC, Intel Xeon, Intel Xeon 6975P-C).", "r²SCAN+rVV10 force constants by finite differences in our DFT code, 2 runs (10 atoms): 163 to 257 s each on 8 vCPUs (AMD EPYC)."]}